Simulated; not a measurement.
{"formula": "Ca2Pt4Ga3Sn", "space_group": "P-4m2", "property": "orbital make-up of the electronic states", "method": {"name": "r²SCAN, with Löwdin's projections of the states", "program": "our DFT code", "known_error": "In our tests on 61 crystals, our DFT code and VASP agreed within 0.05 eV on a centre and 1 point on a share nine times in ten, but another choice of orbitals often changes a share by 10 to 60% of itself, and typically moves a centre by 0.1 eV, or by 0.3 for an early metal's d and 0.7 for a metal's p."}, "notes": ["Our DFT code projects the states on free atoms' orbitals, made orthogonal by Löwdin's method, and our own script averages over energy, so counts and shares are approximate.", "A shell's centre is the mean energy of the middle 80% of its filled states, over all its element's atoms, and its marks are the means around their 10% and 90% points. Its count includes its share of the bonds, so a formally empty shell has one too.", "Energies are from the Fermi level, and states are counted down to −12 eV, or −17 for Ga 4s, Ga 4p, Sn 5s and Sn 5p. A shell may have gaps between its marks, so its centre is a mean and needn't be a level. Weight in a distant band can pull a mark far out, and the centre too.", "Densities of states are of both spins, and are converged to about 5%, except beside narrow peaks and in dips. Those at the Fermi level are averaged over about 0.1 eV, so beside a steep edge they take in its tail.", "The rest of the states lies in shells that aren't named, such as most elements' outer s, or in no orbital, as between the atoms. Most metals' empty p shells aren't projected on, so their neighbours' counts and shares take in part of that weight.", "The empty d shell of Ca is projected on for the shares, and not for the counts.", "The d shell of Ca is wide enough to take in part of the neighbours' states, so its weight at the Fermi level can be too high.", "These states are calculated without spin–orbit coupling, which would split Pt 5d and Sn 5p."], "structure": {"cell": {"a": 4.203, "c": 10.956}, "sites": [["Ca", "2g", 0, 0.5, 0.2439], ["Pt", "1a", 0, 0, 0], ["Pt", "1b", 0.5, 0.5, 0], ["Pt", "2g", 0, 0.5, 0.6462], ["Ga", "1c", 0.5, 0.5, 0.5], ["Ga", "2g", 0, 0.5, 0.8707], ["Sn", "1d", 0, 0, 0.5]], "relaxed_in": "r²SCAN", "starting_structure": "a calculated one from the Alexandria database"}, "values": {"filled_shells": {"Pt 5d": {"electrons_per_atom": 9.1, "centre_eV": -3.66, "lower_mark_eV": -5.4, "upper_mark_eV": -2.2}, "Ga 4s": {"electrons_per_atom": 1.3, "centre_eV": -6.84, "lower_mark_eV": -9.3, "upper_mark_eV": -1.5}, "Ga 4p": {"electrons_per_atom": 2.4, "centre_eV": -3.53, "lower_mark_eV": -6.9, "upper_mark_eV": -0.5}, "Sn 5s": {"electrons_per_atom": 1.3, "centre_eV": -8.03, "lower_mark_eV": -10.6, "upper_mark_eV": -2.0}, "Sn 5p": {"electrons_per_atom": 2.8, "centre_eV": -3.88, "lower_mark_eV": -7.7, "upper_mark_eV": -0.5}}, "states_at_the_fermi_level_per_eV_per_atom": 0.44, "mean_states_per_eV_per_atom_in_ranges_from_the_fermi_level": {"−1.5 to 0 eV": 0.36, "−0.3 to 0 eV": 0.44, "0 to 0.3 eV": 0.4, "0 to 1.5 eV": 0.41}, "shares_at_the_fermi_level_percent": {"Ga 4p": 31, "Pt 5d": 23, "Ca 3d": 18, "Sn 5p": 13, "Ga 4s": 4, "Sn 5s": 1, "the rest": 10}, "states_at_the_fermi_level_per_eV_per_atom_of_its_element": {"Ca 3d": 0.39, "Pt 5d": 0.26, "Ga 4s": 0.059, "Ga 4p": 0.46, "Sn 5s": 0.046, "Sn 5p": 0.56}}, "ground_state": {"method": "r²SCAN", "program": "our DFT code", "energy_above_hull_meV_per_atom": 25, "magnetic_order": "none"}, "notes_on_the_results": {"notes": ["Within 1.5 eV of the Fermi level the density of states, per eV and atom and averaged over about 0.1 eV, is highest (0.47) at −0.10 eV. Within 1.5 eV of the Fermi level it is lowest (0.32) at −0.55 eV."]}, "run_times": {"this_property": ["Our DFT code, r²SCAN single point with density of states, 2 runs (10 atoms, 324 k-points, 1,536-point k-mesh for the density of states): 35 s each on 16 vCPUs (AMD EPYC).", "Of these, the runs added for the analysis of the shells (methods run: r²SCAN) used 9.3 vCPU-minutes.", "Of these, the runs added for the analysis of the Fermi level (methods run: r²SCAN) used 9.3 vCPU-minutes.", "A calculation may also rest on runs that weren't added for it."]}}